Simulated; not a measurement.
{"formula": "FrYbSe2", "space_group": "R-3m", "property": "magnetic ground state among collinear orders", "method": {"name": "r²SCAN+rVV10", "program": "dft", "known_error": "On compounds of Ce, Yb and the actinides in our tests, it told rightly whether a magnet has a net moment or is an antiferromagnet in 29 of 41, and gave moments to 30 of 43 that have no magnetic order."}, "notes": ["The moments are spins alone, and a site's is that within a sphere whose radius is about 0.4 of its atom's shortest bond.", "The values with spin–orbit coupling rest on a further run, with no atom moved and the spins started along c. All the others leave it out.", "Nearly all the compounds of Fr from which the hull is built are copies of like elements' compounds, so a missing competing phase is likelier than usual.", "r²SCAN binds trivalent Yb too weakly, by about 0.6 eV for each Yb atom beyond its usual error, and divalent YbCl₂ by 0.4, in our tests against measurement. It also puts Yb's filled 4f levels too high, which narrows the gap of a compound of divalent Yb or closes it.", "r²SCAN+rVV10 can give a metal moments that are too large, or that the real one lacks, and can choose the wrong order."], "caution": "Some of these results are doubtful; see the notes after them.", "values": {"magnetic_order": "antiferromagnetic", "kind_of_order_is_decided_in_this_method": true, "net_moment_μB_per_formula_unit": 0.0, "site_moments_μB": {"Yb": [0.68, -0.68]}, "with_spin_orbit": {"sizes_of_spin_moments_μB": {"Yb": 0.61}}, "without_it_on_the_same_k_points": {"sizes_of_spin_moments_μB": {"Yb": 0.69}}, "list_of_orders": [{"order": "the ground state's order (spins opposed in 2/3 of the Yb–Yb pairs at 4.22 Å, 2/3 at 7.30 Å and 2/3 at 8.73 Å)", "energy_meV_per_magnetic_atom": -9.2}, {"order": "spins opposed in 2/3 of the Yb–Yb pairs at 4.22 Å, 1/3 at 7.30 Å and 1/3 at 8.73 Å", "energy_meV_per_magnetic_atom": -8.9}, {"order": "spins opposed in 2/3 of the Yb–Yb pairs at 4.22 Å, 2/3 at 7.30 Å and 1/3 at 8.73 Å", "energy_meV_per_magnetic_atom": -7.5}, {"order": "spins opposed in none of the Yb–Yb pairs at 4.22 Å, none at 7.30 Å and all at 8.73 Å", "energy_meV_per_magnetic_atom": -1.5}, {"order": "parallel spins", "energy_meV_per_magnetic_atom": 0}]}, "structure": {"cell": {"a": 4.217, "c": 25.162}, "sites": [["Fr", "3a", 0, 0, 0], ["Yb", "3b", 0, 0, 0.5], ["Se", "6c", 0, 0, 0.2262]], "relaxed_in": "r²SCAN+rVV10", "starting_structure": "a guess, made by putting other elements into another crystal's structure, with its cell estimated from like compounds, by learned potentials and a fit to DFT's volumes"}, "ground_state": {"method": "r²SCAN+rVV10", "program": "dft", "energy_above_hull_meV_per_atom": 2}, "notes_on_the_results": {"notes": ["By their coarse meshes of k-points, the list's energies can be several meV off.", "Spins are opposed in 2/3 of the Yb–Yb pairs at 4.22 Å. The spins form alternating (012) layers, 3.5 Å apart.", "This is the lowest state found from ten collinear starts. The list's distances and energies, per Yb, are from rougher runs with fewer k-points, on the structure relaxed from parallel spins. With the full k-points, and relaxed only where that promised a gain, this state lies 6.1 meV per Yb below parallel spins. Relaxing this order promised next to no gain, so its structure is the one to which the parallel start relaxed. The list leaves out the state without moments, which lies at +182.", "With an open 4f shell on Yb, the crystal may really have a gap: in our tests r²SCAN left none in NaYbS₂, to which HSE06 gave 2.2 eV."]}}